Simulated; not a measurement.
{"material": "NaTaO₃/LaAl₀.₅In₀.₅O₃ on LaGaO₃(001)", "family": "junctions of perovskite oxides", "design": {"substrate": "LaGaO3", "face": "001", "first": "NaTaO3", "second": "LaAl0.5In0.5O3"}, "junction": "NaTaO₃/LaAl₀.₅In₀.₅O₃ on LaGaO₃(001)", "structure": "perovskite", "substrate": "LaGaO₃", "face": "(001)", "method": {"program": "dft", "version": "0.2.0 for most permittivities and relaxations of superlattices", "settings": "PAW at 520 eV. Each layer is relaxed in r²SCAN as a strained bulk crystal. Its band edges are those of a dielectric-dependent hybrid, which is PBE0 with its share of exact exchange set once to the inverse of the layer's electronic permittivity in r²SCAN. r²SCAN adds the shifts from a finer k-mesh and from spin–orbit coupling. The potentials at the atoms of an r²SCAN superlattice line up the two layers, whose middles are held while the interfaces relax, and the barriers are the mean of its two interfaces'."}, "check_against_measurements": {"summary": "The barrier for holes was compared with five measured junctions (Schafranek et al., 2011; Treske et al., 2015; Baniecki et al., 2017; Kim et al., 2019; Hoffmann et al., 2026), which are too few for a verdict. Two of the five are photoemission values that their authors think 0.3 and 0.4 eV too small, and two more junctions were left out since laboratories disagree. Its mean error was 0.58 eV in a value, more than the measured values' mean size of 0.34 eV, and 0.43 eV in a change between two junctions, which beats predicting no change (0.73 eV) only through one of the five. Two barriers calculated as 1.1 eV were measured as 0.16 and 0.30 eV, and one calculated as −0.54 eV as 0.15 eV. HSE06, which hadn't been chosen beforehand, did better on the same five, with 0.37 eV in a value and 0.16 eV in a change. The barrier for electrons did worse than predicting no change, with a mean error of 1.2 eV on six junctions, whose values were derived from valence offsets and gaps, or from tunnelling fits that their authors call underestimates (Kim et al., 2017 and 2019; Cho et al., 2021). Alloys and the gaps are unchecked.", "properties": {"barrier for holes": {"bar": "missed, with too few cases, an error in a change of 0.43 eV, against a bar of 0.35 and 0.73 for predicting no change, and an error in a value of 0.58 eV, against a bar of 0.17", "least_change_taken_as_resolved": "0.75 eV"}}, "failed": {"barrier for electrons": "an error in a change of 0.83 eV, against a bar of 0.13 and 0.27 for predicting no change"}}, "warnings": "An alloy is one small ordered cell, the interfaces are undoped, and the atoms don't vibrate. Whether a layer could be grown, or would relax its strain, separate or take another structure, is untested. Each bulk layer keeps a centre of inversion, so a ferroelectric is calculated unpolarised. The superlattice's free planes can polarise. In five junctions with a titanate, barring their moves in the plane changed the r²SCAN line-up by up to 0.05 eV. Relaxed in the DFT code's r²SCAN, eleven alloys' lattice constants lay from 0.1% below to 0.8% above the interpolated ones, so an alloy's strains can be out by that much. Two B cations in equal amounts are in rock-salt order, whose gap may be far from a random alloy's. The layers share an AO plane at one interface and a BO₂ plane at the other, and the barriers are the mean of the two. Those planes leave no charge even where the cations' valences differ, so any electron gas is left out.", "definitions": "The barrier for electrons is the second layer's conduction edge less the first's, and that for holes is the first's valence edge less the second's. Of the four methods, the last is the result, and the only one that the check against measurements speaks of. The substrate only sets the lattice in the plane. Strain is positive under tension, against a lattice that in an alloy is interpolated linearly between calculated ones.", "barriers_from_the_first_layer_into_the_second_eV": {"r²SCAN": {"electrons": 2.203, "holes": -0.442}, "HSE06": {"electrons": 2.145, "holes": -0.384}, "dielectric-dependent hybrid": {"electrons": 2.17, "holes": -0.287}, "that hybrid with spin–orbit coupling": {"electrons": 2.283, "holes": -0.299}}, "calculated_alignment": "staggered (type II)", "layers": [{"material": "NaTaO₃", "is_an_ordered_model_of_an_alloy": false, "strains_along_the_cell_vectors_in_the_plane_percent": [0.35, 0.35], "principal_strains_in_the_plane_percent": [0.35, 0.35], "strain_along_the_growth_percent": 0.03, "mean_bonds_A": {"Ta–O": 1.983}, "mean_B_O_B_angles_degrees": {"in the plane": 157.8, "across the plane": 157.8}, "electronic_permittivity_r2scan": 4.75, "share_of_exact_exchange": 0.211, "orbitals_of_the_edges_r2scan": {"valence": {"O 2p": 0.992, "Ta 5d": 0.005}, "conduction": {"O 2p": 0.015, "Ta 5d": 0.985}}, "gap_eV": {"r²SCAN": 3.193, "HSE06": 4.173, "dielectric-dependent hybrid": 4.578, "that hybrid with spin–orbit coupling": 4.476}, "structure_before_relaxing_A": {"symbols": ["O", "O", "O", "O", "O", "O", "O", "O", "O", "O", "O", "O", "Ta", "Ta", "Ta", "Ta", "Na", "Na", "Na", "Na"], "cell": [[5.509, 0.0, 0.0], [0.0, 5.509, 0.0], [0.0, 0.0, 7.74892]], "positions": [[1.239525, 1.514975, -0.193699], [3.994025, 1.239525, 0.193699], [1.514975, 4.269475, -0.193699], [4.269475, 3.994025, 0.193699], [0.275484, 0.0, 1.93723], [2.479016, 2.7545, 1.93723], [1.239525, 1.514975, 4.068159], [3.994025, 1.239525, 3.680761], [1.514975, 4.269475, 4.068159], [4.269475, 3.994025, 3.680761], [-0.275484, 0.0, 5.81169], [3.029984, 2.7545, 5.81169], [0.0, 0.0, 0.0], [2.7545, 2.7545, 0.0], [0.0, 0.0, 3.87446], [2.7545, 2.7545, 3.87446], [2.7545, 0.0, 1.93723], [0.0, 2.7545, 1.93723], [2.7545, 0.0, 5.81169], [0.0, 2.7545, 5.81169]]}, "structure_after_relaxing_A": {"symbols": ["O", "O", "O", "O", "O", "O", "O", "O", "O", "O", "O", "O", "Ta", "Ta", "Ta", "Ta", "Na", "Na", "Na", "Na"], "cell": [[5.509, 0.0, 0.0], [0.0, 5.509, 0.0], [0.0, 0.0, 7.767569]], "positions": [[1.18395, 1.5689, 7.498908], [3.93845, 1.1856, 0.268661], [1.57055, 4.3234, 7.498908], [4.32505, 3.9401, 0.268661], [0.374045, 0.070044, 1.941892], [2.380455, 2.824544, 1.941892], [1.18395, 1.5689, 4.152446], [3.93845, 1.1856, 3.615123], [1.57055, 4.3234, 4.152446], [4.32505, 3.9401, 3.615123], [5.134955, -0.070044, 5.825677], [3.128545, 2.684456, 5.825677], [0.0, -0.0, 0.0], [2.7545, 2.7545, 0.0], [0.0, -0.0, 3.883785], [2.7545, 2.7545, 3.883785], [2.773702, -0.120192, 1.941892], [-0.019202, 2.634308, 1.941892], [2.735298, 0.120192, 5.825677], [0.019202, 2.874692, 5.825677]]}}, {"material": "LaAl₀.₅In₀.₅O₃", "is_an_ordered_model_of_an_alloy": true, "strains_along_the_cell_vectors_in_the_plane_percent": [-1.64, -1.64], "principal_strains_in_the_plane_percent": [-1.64, -1.64], "strain_along_the_growth_percent": 2.0, "mean_bonds_A": {"In–O": 2.136, "Al–O": 1.912}, "mean_B_O_B_angles_degrees": {"in the plane": 153.3, "across the plane": 155.0}, "electronic_permittivity_r2scan": 4.38, "share_of_exact_exchange": 0.228, "orbitals_of_the_edges_r2scan": {"valence": {"O 2p": 0.943, "In 4d": 0.015, "La 5p": 0.026, "La 5d": 0.009}, "conduction": {"O 2s": 0.235, "O 2p": 0.133, "In 5s": 0.233, "Al 3s": 0.06, "La 5s": 0.022, "La 6s": 0.175, "La 5d": 0.027, "La 4f": 0.115}}, "gap_eV": {"r²SCAN": 4.953, "HSE06": 5.934, "dielectric-dependent hybrid": 6.461, "that hybrid with spin–orbit coupling": 6.461}, "structure_before_relaxing_A": {"symbols": ["O", "O", "O", "O", "O", "O", "O", "O", "O", "O", "O", "O", "In", "Al", "Al", "In", "La", "La", "La", "La"], "cell": [[5.509, 0.0, 0.0], [0.0, 5.509, 0.0], [0.0, 0.0, 8.000105]], "positions": [[1.239525, 1.514975, -0.200003], [3.994025, 1.239525, 0.200003], [1.514975, 4.269475, -0.200003], [4.269475, 3.994025, 0.200003], [0.27545, 0.0, 2.000026], [2.47905, 2.7545, 2.000026], [1.239525, 1.514975, 4.200055], [3.994025, 1.239525, 3.80005], [1.514975, 4.269475, 4.200055], [4.269475, 3.994025, 3.80005], [-0.27545, 0.0, 6.000079], [3.02995, 2.7545, 6.000079], [0.0, 0.0, 0.0], [2.7545, 2.7545, 0.0], [0.0, 0.0, 4.000053], [2.7545, 2.7545, 4.000053], [2.7545, 0.0, 2.000026], [0.0, 2.7545, 2.000026], [2.7545, 0.0, 6.000079], [0.0, 2.7545, 6.000079]]}, "structure_after_relaxing_A": {"symbols": ["O", "O", "O", "O", "O", "O", "O", "O", "O", "O", "O", "O", "In", "Al", "Al", "In", "La", "La", "La", "La"], "cell": [[5.509, 0.0, 0.0], [0.0, 5.509, 0.0], [-0.099418, 0.0, 8.079497]], "positions": [[1.165255, 1.65739, 7.728392], [3.831445, 1.241382, 0.358656], [1.578138, 4.267618, 7.720841], [4.244327, 3.85161, 0.351105], [0.411027, 0.087225, 2.135907], [2.293764, 2.841725, 1.903842], [1.027236, 1.513118, 4.398405], [3.969464, 1.09711, 3.688643], [1.440118, 4.41189, 4.390854], [4.382346, 3.995882, 3.681092], [4.998555, -0.087225, 5.94359], [3.115818, 2.667275, 6.175655], [0.0, 0.0, -0.0], [2.7545, 2.7545, 0.0], [-0.049709, 0.0, 4.039749], [2.704791, 2.7545, 4.039749], [2.780947, -0.16662, 2.00943], [-0.076156, 2.58788, 2.030319], [2.628635, 0.16662, 6.070067], [-0.023262, 2.92112, 6.049178]]}}], "superlattice": {"thicknesses_A": {"LaAl₀.₅In₀.₅O₃": 22.2, "NaTaO₃": 25.2}, "atoms_held": [1, 3, 6, 8, 11, 14, 17, 20, 23, 26, 29, 31, 34, 36, 39, 42, 45, 48, 51, 53, 56, 59, 63, 66, 70, 73, 76, 79, 82, 85, 89, 92, 95, 98, 102, 105, 108, 111, 115, 118], "structure_before_relaxing_A": {"symbols": ["O", "O", "O", "O", "O", "O", "O", "O", "O", "O", "O", "O", "O", "O", "O", "O", "O", "O", "O", "O", "O", "O", "O", "O", "O", "O", "O", "O", "O", "O", "O", "O", "O", "In", "In", "In", "Al", "Al", "Al", "Al", "Al", "In", "In", "In", "La", "La", "La", "La", "La", "La", "La", "La", "La", "La", "La", "O", "O", "O", "O", "O", "O", "O", "O", "O", "O", "O", "O", "O", "O", "O", "O", "O", "O", "O", "O", "O", "O", "O", "O", "O", "O", "O", "O", "O", "O", "O", "O", "O", "O", "O", "O", "O", "O", "O", "Ta", "Ta", "Ta", "Ta", "Ta", "Ta", "Ta", "Ta", "Ta", "Ta", "Ta", "Ta", "Ta", "Na", "Na", "Na", "Na", "Na", "Na", "Na", "Na", "Na", "Na", "Na", "Na", "Na"], "cell": [[5.509, 0.0, 0.0], [0.0, 5.509, 0.0], [-0.2734, 0.0, 47.463216]], "positions": [[0.991273, 1.65739, 47.112111], [1.165255, 1.65739, 7.728392], [1.065837, 1.65739, 15.807889], [3.732027, 1.241382, 8.438153], [3.632609, 1.241382, 16.51765], [1.404156, 4.267618, 47.10456], [1.578138, 4.267618, 7.720841], [1.47872, 4.267618, 15.800338], [4.144909, 3.85161, 8.430602], [4.045491, 3.85161, 16.510099], [0.411027, 0.087225, 2.135907], [0.311609, 0.087225, 10.215404], [0.212191, 0.087225, 18.294901], [2.293764, 2.841725, 1.903842], [2.194346, 2.841725, 9.983339], [2.094928, 2.841725, 18.062836], [1.027236, 1.513118, 4.398405], [0.927818, 1.513118, 12.477902], [0.8284, 1.513118, 20.557399], [3.969464, 1.09711, 3.688643], [3.870046, 1.09711, 11.76814], [3.770628, 1.09711, 19.847637], [1.440118, 4.41189, 4.390854], [1.3407, 4.41189, 12.470351], [1.241282, 4.41189, 20.549848], [4.382346, 3.995882, 3.681092], [4.282928, 3.995882, 11.760589], [4.18351, 3.995882, 19.840086], [4.998555, 5.421775, 5.94359], [4.899137, 5.421775, 14.023087], [3.115818, 2.667275, 6.175655], [3.0164, 2.667275, 14.255152], [2.916982, 2.667275, 22.334649], [-0.0, 0.0, -0.0], [5.409582, 0.0, 8.079497], [5.310164, 0.0, 16.158994], [2.655082, 2.7545, 8.079497], [2.555664, 2.7545, 16.158994], [5.459291, 0.0, 4.039749], [5.359873, 0.0, 12.119246], [5.260455, 0.0, 20.198743], [2.704791, 2.7545, 4.039749], [2.605373, 2.7545, 12.119246], [2.505955, 2.7545, 20.198743], [2.780947, 5.34238, 2.00943], [2.681529, 5.34238, 10.088927], [2.582111, 5.34238, 18.168424], [5.432844, 2.58788, 2.030319], [5.333426, 2.58788, 10.109816], [5.234008, 2.58788, 18.189313], [2.628635, 0.16662, 6.070067], [2.529217, 0.16662, 14.149564], [-0.023262, 2.92112, 6.049178], [5.38632, 2.92112, 14.128675], [5.286902, 2.92112, 22.208172], [0.910551, 1.5689, 23.891848], [0.910551, 1.5689, 31.659417], [0.91055, 1.5689, 39.426986], [3.66505, 1.1856, 24.42917], [3.66505, 1.1856, 32.196739], [3.66505, 1.1856, 39.964308], [3.93845, 1.1856, 0.268661], [1.29715, 4.3234, 23.891848], [1.29715, 4.3234, 31.659417], [1.29715, 4.3234, 39.426986], [4.05165, 3.9401, 24.42917], [4.05165, 3.9401, 32.196739], [4.05165, 3.9401, 39.964308], [4.32505, 3.9401, 0.268661], [0.100646, 0.070044, 26.102401], [0.100646, 0.070044, 33.86997], [0.100646, 0.070044, 41.637539], [2.107056, 2.824544, 26.102401], [2.107056, 2.824544, 33.86997], [2.107056, 2.824544, 41.637539], [0.910551, 1.5689, 28.312955], [0.910551, 1.5689, 36.080524], [0.910551, 1.5689, 43.848093], [3.66505, 1.1856, 27.775632], [3.66505, 1.1856, 35.543201], [3.66505, 1.1856, 43.31077], [1.297151, 4.3234, 28.312955], [1.29715, 4.3234, 36.080524], [1.29715, 4.3234, 43.848093], [4.05165, 3.9401, 27.775632], [4.05165, 3.9401, 35.543201], [4.05165, 3.9401, 43.31077], [4.861556, 5.438956, 22.218617], [4.861556, 5.438956, 29.986186], [4.861556, 5.438956, 37.753755], [4.861556, 5.438956, 45.521324], [2.855146, 2.684456, 29.986186], [2.855146, 2.684456, 37.753755], [2.855145, 2.684456, 45.521324], [5.2356, 0.0, 24.160509], [5.235601, 0.0, 31.928078], [5.235601, 0.0, 39.695647], [2.4811, 2.7545, 24.160509], [2.4811, 2.7545, 31.928078], [2.4811, 2.7545, 39.695647], [2.7545, 2.7545, -0.0], [5.235601, 0.0, 28.044294], [5.2356, 0.0, 35.811863], [5.235601, 0.0, 43.579432], [2.4811, 2.7545, 28.044294], [2.4811, 2.7545, 35.811863], [2.4811, 2.7545, 43.579432], [2.500302, 5.388808, 26.102401], [2.500302, 5.388808, 33.86997], [2.500302, 5.388808, 41.637539], [5.216399, 2.634308, 26.102401], [5.216399, 2.634308, 33.86997], [5.216399, 2.634308, 41.637539], [2.461898, 0.120192, 22.218617], [2.461898, 0.120192, 29.986186], [2.461898, 0.120192, 37.753755], [2.461898, 0.120192, 45.521324], [5.254802, 2.874692, 29.986186], [5.254803, 2.874692, 37.753755], [-0.254197, 2.874692, 45.521324]]}, "structure_after_relaxing_A": {"symbols": ["O", "O", "O", "O", "O", "O", "O", "O", "O", "O", "O", "O", "O", "O", "O", "O", "O", "O", "O", "O", "O", "O", "O", "O", "O", "O", "O", "O", "O", "O", "O", "O", "O", "In", "In", "In", "Al", "Al", "Al", "Al", "Al", "In", "In", "In", "La", "La", "La", "La", "La", "La", "La", "La", "La", "La", "La", "O", "O", "O", "O", "O", "O", "O", "O", "O", "O", "O", "O", "O", "O", "O", "O", "O", "O", "O", "O", "O", "O", "O", "O", "O", "O", "O", "O", "O", "O", "O", "O", "O", "O", "O", "O", "O", "O", "O", "Ta", "Ta", "Ta", "Ta", "Ta", "Ta", "Ta", "Ta", "Ta", "Ta", "Ta", "Ta", "Ta", "Na", "Na", "Na", "Na", "Na", "Na", "Na", "Na", "Na", "Na", "Na", "Na", "Na"], "cell": [[5.509, 0.0, 0.0], [0.0, 5.509, 0.0], [-0.2734, 0.0, 47.463216]], "positions": [[0.794451, 1.851223, 47.244084], [1.165255, 1.65739, 7.728392], [1.057882, 1.663634, 15.812479], [3.732027, 1.241382, 8.438153], [3.627192, 1.235974, 16.514425], [1.544136, 4.517708, 47.245722], [1.578138, 4.267618, 7.720841], [1.47595, 4.266662, 15.783887], [4.144909, 3.85161, 8.430602], [4.04377, 3.852006, 16.49532], [0.403586, 0.118228, 2.163988], [0.311609, 0.087225, 10.215404], [0.210631, 0.037069, 18.264382], [2.282752, 2.869162, 1.97904], [2.194346, 2.841725, 9.983339], [2.110243, 2.849824, 18.045942], [1.043412, 1.516696, 4.432108], [0.927818, 1.513118, 12.477902], [0.804024, 1.522631, 20.438832], [3.983043, 1.138411, 3.75124], [3.870046, 1.09711, 11.76814], [3.824169, 1.129223, 19.799455], [1.430473, 4.420244, 4.415046], [1.3407, 4.41189, 12.470351], [1.18423, 4.35629, 20.53509], [4.361003, 4.031634, 3.737291], [4.282928, 3.995882, 11.760589], [4.174446, 4.00281, 19.903277], [5.001066, 5.434412, 5.964861], [4.899137, 5.421775, 14.023087], [3.118297, 2.675805, 6.206172], [3.0164, 2.667275, 14.255152], [2.879707, 2.612585, 22.305472], [-0.009023, 0.027613, -0.046172], [5.409582, 0.0, 8.079497], [5.307432, -0.001198, 16.148147], [2.655082, 2.7545, 8.079497], [2.556295, 2.757235, 16.155212], [5.458825, 0.01501, 4.070502], [5.359873, 0.0, 12.119246], [5.292017, 0.004202, 20.143766], [2.706079, 2.775298, 4.102313], [2.605373, 2.7545, 12.119246], [2.497602, 2.729088, 20.174395], [2.764153, 5.369807, 2.097652], [2.681529, 5.34238, 10.088927], [2.584159, 5.346629, 18.188037], [5.428708, 2.586946, 2.109424], [5.333426, 2.58788, 10.109816], [5.241442, 2.596478, 18.166328], [2.634287, 0.173123, 6.095324], [2.529217, 0.16662, 14.149564], [-0.02729, 2.926598, 6.07427], [5.38632, 2.92112, 14.128675], [5.304714, 2.930397, 21.993541], [0.85919, 1.610474, 23.92412], [0.910551, 1.5689, 31.659417], [0.910019, 1.558203, 39.393976], [3.632403, 1.157571, 24.518665], [3.66505, 1.1856, 32.196739], [3.665478, 1.193925, 39.961427], [3.838762, 1.285275, 0.4782], [1.262381, 4.291505, 23.833055], [1.29715, 4.3234, 31.659417], [1.283608, 4.307683, 39.398663], [4.089717, 3.893136, 24.408434], [4.05165, 3.9401, 32.196739], [4.024365, 3.946071, 39.965466], [4.275153, 3.917383, 0.510118], [0.119368, 0.044399, 26.10799], [0.100646, 0.070044, 33.86997], [0.127708, 0.064391, 41.602991], [2.098535, 2.875869, 26.123275], [2.107056, 2.824544, 33.86997], [2.046234, 2.805742, 41.608228], [0.919275, 1.578074, 28.307207], [0.910551, 1.5689, 36.080524], [0.938585, 1.518837, 43.847175], [3.678384, 1.204193, 27.770201], [3.66505, 1.1856, 35.543201], [3.672083, 1.191012, 43.22916], [1.306729, 4.332705, 28.340616], [1.29715, 4.3234, 36.080524], [1.278063, 4.273386, 43.829236], [4.053419, 3.951434, 27.785004], [4.05165, 3.9401, 35.543201], [4.025598, 3.919596, 43.215097], [4.851861, 5.500071, 22.239178], [4.863909, 5.449159, 29.985844], [4.861556, 5.438956, 37.753755], [4.756771, 5.370711, 45.40346], [2.868026, 2.681624, 29.99121], [2.855146, 2.684456, 37.753755], [2.905424, 2.652922, 45.491497], [5.205843, 0.036924, 24.133648], [5.235601, 0.0, 31.928078], [5.233831, -0.011689, 39.702523], [2.503045, 2.765261, 24.202685], [2.4811, 2.7545, 31.928078], [2.467949, 2.74274, 39.669452], [2.712559, 2.809507, -0.119369], [5.244149, -0.001445, 28.036874], [5.2356, 0.0, 35.811863], [5.210789, -0.015671, 43.574404], [2.48628, 2.757861, 28.06754], [2.4811, 2.7545, 35.811863], [2.46982, 2.744262, 43.496199], [2.48608, 5.386803, 26.176806], [2.500302, 5.388808, 33.86997], [2.497143, 5.37261, 41.597468], [5.232312, 2.640032, 26.153829], [5.216399, 2.634308, 33.86997], [5.189455, 2.600289, 41.591972], [2.458105, 0.132298, 21.98598], [2.469308, 0.124129, 30.006578], [2.461898, 0.120192, 37.753755], [2.446458, 0.135871, 45.391687], [5.260007, 2.880325, 29.995979], [5.254803, 2.874692, 37.753755], [-0.267954, 2.89055, 45.383709]]}}, "run_times": ["r²SCAN relaxation of a strained layer in the DFT code, 4 runs (20 atoms): 20 to 57 s each on 16 vCPUs (AMD EPYC).", "r²SCAN bands and permittivity of a strained layer in the DFT code, 2 runs (20 atoms): 56 to 101 s each on 16 vCPUs (AMD EPYC).", "r²SCAN, HSE06, dielectric-dependent hybrid and spin–orbit levels of a strained layer in the DFT code, 2 runs (20 atoms): 68 to 96 s each on 16 vCPUs (AMD EPYC).", "r²SCAN relaxation of the superlattice (120 atoms): 299 s on 16 vCPUs (Intel Xeon)."]}